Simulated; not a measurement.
{"formula": "Rb4Ag2BiSb", "space_group": "Amm2", "property": "orbital make-up of the electronic states", "method": {"name": "r²SCAN+rVV10, with Löwdin's projections of the states", "program": "our DFT code", "known_error": "In our tests on 61 crystals, our DFT code and VASP agreed within 0.05 eV on a centre and 1 point on a share nine times in ten, but another choice of orbitals often changes a share by 10 to 60% of itself, and typically moves a centre by 0.1 eV, or by 0.3 for an early metal's d and 0.7 for a metal's p."}, "notes": ["Our DFT code projects the states on free atoms' orbitals, made orthogonal by Löwdin's method, and our own script averages over energy, so counts and shares are approximate.", "A shell's centre is the mean energy of the middle 80% of its filled states, over all its element's atoms, and its marks are the means around their 10% and 90% points. Its count includes its share of the bonds, so a formally empty shell has one too.", "Energies are from the valence-band top, and states are counted down to −12 eV, or −17 for Rb 4p, Bi 6s, Bi 6p, Sb 5s and Sb 5p. A shell may have gaps between its marks, so its centre is a mean and needn't be a level. Weight in a distant band can pull a mark far out, and the centre too.", "The shares of the highest filled and the lowest empty state are means over any states that are degenerate with them. Those within 0.3 eV can differ, since a flatter band nearby can outweigh that state.", "These states are calculated without spin–orbit coupling, which would split Bi 6p, Rb 4p and Sb 5p.", "The remaining notes are on the crystal's structure and ground state.", "The gap in r²SCAN+rVV10 is typically 20 to 30% too narrow, by our tests.", "With spin–orbit coupling a gap in r²SCAN+rVV10 is usually too narrow, so it needn't be nearer the real one than the gap without."], "caution": "Some of these results are doubtful; see the notes after them.", "values": {"filled_shells": {"Rb 4p": {"electrons_per_atom": 6.0, "centre_eV": -11.96, "lower_mark_eV": -12.2, "upper_mark_eV": -11.7}, "Ag 4d": {"electrons_per_atom": 9.9, "centre_eV": -3.82, "lower_mark_eV": -4.2, "upper_mark_eV": -3.4}, "Bi 6s": {"electrons_per_atom": 1.8, "centre_eV": -9.64, "lower_mark_eV": -9.8, "upper_mark_eV": -7.9}, "Bi 6p": {"electrons_per_atom": 4.5, "centre_eV": -0.75, "lower_mark_eV": -2.9, "upper_mark_eV": -0.1}, "Sb 5s": {"electrons_per_atom": 1.7, "centre_eV": -8.11, "lower_mark_eV": -8.2, "upper_mark_eV": -5.4}, "Sb 5p": {"electrons_per_atom": 4.5, "centre_eV": -0.83, "lower_mark_eV": -3.1, "upper_mark_eV": -0.1}}, "shares_within_0.3_eV_of_the_valence_band_top_percent": {"Bi 6p": 45, "Sb 5p": 39, "Ag 4d": 5, "the rest": 11}, "shares_within_0.3_eV_of_the_conduction_band_bottom_percent": {"Sb 5p": 5, "Sb 5s": 5, "Bi 6p": 5, "Bi 6s": 4, "Ag 4d": 2, "the rest": 79}, "shares_of_the_highest_filled_state_percent": {"Bi 6p": 43, "Sb 5p": 42, "Ag 4d": 6, "the rest": 9}, "shares_of_the_lowest_empty_state_percent": {"Sb 5s": 13, "Bi 6s": 11, "Ag 4d": 7, "Bi 6p": 5, "Sb 5p": 4, "the rest": 60}}, "structure": {"cell": {"a": 6.504, "b": 10.967, "c": 8.444}, "sites": [["Rb", "4d", 0, 0.1683, 0], ["Rb", "4e", 0.5, 0.1722, 0.304], ["Ag", "4c", 0.2562, 0, 0.6583], ["Bi", "2a", 0, 0, 0.3964], ["Sb", "2b", 0.5, 0, 0.9164]], "relaxed_in": "r²SCAN+rVV10", "starting_structure": "a calculated one from the Open Quantum Materials Database"}, "ground_state": {"method": "r²SCAN+rVV10", "program": "our DFT code", "energy_above_hull_meV_per_atom": 0, "magnetic_order": "none"}, "notes_on_the_results": {"notes": ["The highest energy at which Rb 4p holds most of the states is −11.68 eV, and the next band begins 1.90 eV above that.", "The rest of the states lies in shells that aren't named, such as most elements' outer s, or in no orbital, as between the atoms. At the conduction-band bottom it is so large that the named shells are a poor description. Most metals' empty p shells aren't projected on, so their neighbours' counts and shares take in part of that weight."]}, "run_times": {"this_property": ["Our DFT code, r²SCAN+rVV10 single point with density of states (8 atoms, 4×4×4 k-mesh, 9×9×9 k-mesh for the density of states): 48 s on 16 vCPUs (Intel Xeon)."]}}